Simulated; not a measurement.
{"formula": "La2Au3", "space_group": "I4/mmm", "property": "Bader charges", "method": {"name": "r²SCAN, with Bader's analysis of the density", "program": "our DFT code", "known_error": "In our tests on over 100 crystals, our DFT code's and VASP's mean charges of an element differed by 0.01 e in the median, and by about 0.3 e at most, in perchlorates, where our DFT code's match a calculation with all the electrons."}, "notes": ["Sites are numbered by element in the order of the structure's list, and are given only where an element's atoms differ by 0.05 e or more.", "A Bader charge is not an oxidation state: in a salt it's usually smaller, and in an alloy it also counts how the atoms share the space.", "Our own script averages the atoms' charges, and gives any maximum of the density on a bond between two like atoms of a non-metal or metalloid to those atoms.", "Electrons between the atoms, as in an electride, count as an atom's unless the density has a maximum there.", "The values leave out spin–orbit coupling."], "values": {"mean_charges_e": {"La": 1.57, "Au": -1.05}, "charges_of_unlike_sites_e": {"Au1": -1.36, "Au2": -0.89}, "mean_basin_volumes_Å3": {"La": 21.6, "Au": 27.6}}, "structure": {"cell": {"a": 3.863, "c": 16.882}, "sites": [["La", "4e", 0, 0, 0.388], ["Au", "2a", 0, 0, 0], ["Au", "4e", 0, 0, 0.2023]], "relaxed_in": "r²SCAN", "starting_structure": "a calculated one from the Alexandria database"}, "ground_state": {"method": "r²SCAN", "program": "our DFT code", "energy_above_hull_meV_per_atom": 49, "magnetic_order": "none"}, "notes_on_the_results": {"notes": ["The remaining notes are on the crystal's structure and ground state.", "Another structure of this formula, one from Alexandria in space group Cmcm, lies 36 meV per atom below the crystal."]}, "run_times": {"this_property": ["Our DFT code, r²SCAN single point with Bader charges (5 atoms, 675 k-points): 18 s on 4 vCPUs (Intel Xeon)."]}}